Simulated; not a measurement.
{"material": "A free film of monoclinic (P2₁/c) ZrO2 with (111) faces, 6 layers of cations thick, at its crystal's own lattice, bare", "series": ["A free film of monoclinic (P2₁/c) ZrO2 with (111) faces, at its crystal's own lattice, bare. What changes is the thickness.", "A free film of a compound in the phase monoclinic (P2₁/c) with (111) faces, 6 layers of cations thick, at its crystal's own lattice, bare. What changes is the compound.", "A free film of ZrO2 with faces that come from the fluorite cube's {111}, 6 layers of cations thick, at its crystal's own lattice, bare. What changes is the phase and its face."], "method": "Plane-wave PAW DFT in VASP 6.6.1, with static nuclei and a 600 eV cutoff, on a neutral periodic film of Zr24O48 with 14 Å of vacuum and a dipole correction. It was cut from the crystal's r²SCAN+rVV10 structure (indexed on a cell of 5.130, 5.234 and 5.291 Å at 90.0°, 99.1° and 90.0°), with a face of 7.328 × 7.442 Å at 115.0°. Energies are on a 1×2 k-mesh that is shifted off Γ. Levels are on a 2×2 one with Γ, which can miss a band's edge, and so are HSE06's energies, as differences from r²SCAN+rVV10's. One-shot HSE06 is HSE06's energy and levels on r²SCAN+rVV10's orbitals, without self-consistency. There is no vibrational energy, substrate or electrode. The learned potential PET-MAD, with an electrostatic term of ours, relaxed 277 arrangements of a face on 1 cut between the layers of cations, with the inside held, and then 10 whole films. It also relaxed 3 starts made from the forms that like films take at another thickness or strain, in a smaller cell or in a like compound. With steps from PET-MAD, r²SCAN+rVV10 relaxed 1 structure. No larger cell was searched, and no other phase unless this film or a like one fell into it. Every atom was free, with no symmetry. The other functionals' values are single points on that structure and on its crystal's. By our own marks, a film keeps its phase if at most a twentieth of its middle layers' bonds break, as few are new, and as vectors they lie within 0.42 Å of the crystal's on average. A bond that moves by over 1.2 Å counts as broken.", "known_errors": ["r²SCAN+rVV10's bare surface energies, as means over Wulff shapes, against 17 measured on oxides, nearly all by calorimetry on powders: 28% off on average (our mark is 25%), and 7 are too large in size; the changes between them are 79% off (mark 50%), and 37 of 49 go the right way. This missed our marks. The measurements disagree too: monoclinic ZrO2 has 3.45 J/m² by its heat of solution (Radha et al., 2009), and 1.93 by that of adsorbing water (Drazin and Castro, 2015).", "r²SCAN+rVV10's shifts of the outer atoms, against 18 from diffraction on TiO2, Al2O3, MgO and ZnO: 64% off on average (our mark is 40%), and 12 are too large in size; 16 of 18 have the right sign. This missed our marks.", "The crystals' ionisation energies in HSE06, one-shot or self-consistent, against 9 from photoemission on oxides and GaN: 7% off on average (our mark is 10%), and 3 are too large in size; the changes between them are 71% off (mark 50%), and 24 of 27 go the right way. This missed our marks.", "A search with twice the effort, from another seed, found a lower form, by over 0.02 J/m², in 0 of 40 bare films that keep their phase. The largest gain was 0.00 J/m², or 0% of their mean surface energy.", "The records give the forms so found, but a film with no such start may have missed as much.", "In PBEsol, Quantum ESPRESSO's energies for each area differ from VASP's by 1.1% on average, in 82 of our bare films.", "On average over the 319 of our bare ZrO2 films that had both, one-shot HSE06 differs from self-consistent HSE06 by 0.2% in the energy for each area, +0.05 eV (+0.6%) in the ionisation energy and +0.12 eV (+2.4%) in the gap."], "thickness_at_the_crystal's_density_nm": 1.7, "r²SCAN+rVV10_phase": "Of the 84 bonds that its middle has as cut, it has broken 0, and it has made 0 new. As vectors they lie 0.05 Å from the crystal's. The coordination there is 6.7. So it keeps its phase.", "energies": {"about": "The film's energy over that of its crystal, for the area of its two faces, so it's their mean.", "surface_energy_J_per_m2": {"r²SCAN+rVV10": 1.566, "r²SCAN": 1.341, "PBEsol": 1.284, "LDA": 1.52, "one-shot HSE06": 1.244, "spread_as_percent_of_the_main_value": 21}, "the_compound's_usual_phase": "monoclinic (P2₁/c)", "the_film's_energy_over_that_phase's_crystal_meV_per_cation": {"r²SCAN+rVV10": 402.5, "r²SCAN": 344.7, "PBEsol": 329.9, "LDA": 390.7, "one-shot HSE06": 319.7}}, "r²SCAN+rVV10_stress": {"about": "The film's stress beyond its crystal's, as the mean of its two faces. It's positive where a face would shrink, and x is along the cell's first axis.", "surface_stress_N_per_m": {"xx": 4.4, "yy": 1.79, "xy": -1.36}}, "levels_eV": {"the_top's_vacuum_over_the_bottom's": {"r²SCAN+rVV10": 0.0, "r²SCAN": 0.0, "PBEsol": 0.0, "LDA": 0.0}, "about_the_edges": "Against the vacuum beside each face. The film's own edges are its last filled and first empty levels, wherever in the film they lie. The crystal's edges are those of the bulk, placed by the mean potential at the middle layers' cations, so they leave out surface states and confinement.", "the_film's_own_edges": {"r²SCAN+rVV10": {"top": {"ionisation_energy": 7.12, "electron_affinity": 2.96}, "bottom": {"ionisation_energy": 7.12, "electron_affinity": 2.96}, "gap": 4.16}, "one-shot HSE06": {"top": {"ionisation_energy": 7.86, "electron_affinity": 2.52}, "bottom": {"ionisation_energy": 7.86, "electron_affinity": 2.52}, "gap": 5.35}}, "the_crystal's_edges": {"r²SCAN+rVV10": {"top": {"ionisation_energy": 7.23, "electron_affinity": 3.08}, "bottom": {"ionisation_energy": 7.23, "electron_affinity": 3.08}, "gap": 4.15}, "one-shot HSE06": {"top": {"ionisation_energy": 7.96, "electron_affinity": 2.65}, "bottom": {"ionisation_energy": 7.96, "electron_affinity": 2.65}, "gap": 5.31}}}, "r²SCAN+rVV10_structure": {"about": "Coordinations are Hoppe's effective ones, with their weighted bond lengths. An anion's charge is Bader's, with its hydrogens'. A face's anions are those down to 1.2 Å under its outer layer of cations.", "space_group_within_0.05_A": "P-1", "its_cut_leaves_two_like_faces": true, "the_crystal": {"coordination": 6.7, "bond_A": 2.143, "bader_charge_e": 2.67, "anions": ["4 O on 3 cations at 2.10 Å, -1.31 e", "4 O on 4 cations at 2.21 Å, -1.36 e"]}, "layers_of_cations_from_the_top": {"coordination": [5.5, 6.7, 6.7, 6.7, 6.7, 5.5], "bond_A": [2.115, 2.139, 2.141, 2.141, 2.139, 2.115], "bader_charge_e": [2.63, 2.67, 2.67, 2.67, 2.67, 2.63]}, "spacings_between_them_A": [2.833, 2.845, 2.844, 2.844, 2.833], "their_changes_from_the_crystal's_percent": [-0.2, 0.2, 0.2, 0.2, -0.2], "each_face's_anions_and_any_foreign_ones_inside": {"top": ["2 O on 2 cations at 2.01 Å, -1.26 e", "4 O on 3 cations at 2.16 Å, -1.34 e", "2 O on 4 cations at 2.22 Å, -1.35 e"], "bottom": ["2 O on 2 cations at 2.01 Å, -1.26 e", "4 O on 3 cations at 2.16 Å, -1.34 e", "2 O on 4 cations at 2.22 Å, -1.35 e"]}, "cell_A": [[7.328, 0.0, 0.0], [-3.15, 6.743, 0.0], [0.0, 0.0, 30.4]], "fractional_positions": {"O": "0.9710 0.5898 0.7699; 0.6145 0.6903 0.7611; 0.1673 0.3128 0.7588; 0.5943 0.1885 0.7528; 0.8196 0.0151 0.7168; 0.2206 0.8848 0.7155; 0.7574 0.5075 0.7000; 0.3937 0.6083 0.6952; 0.3462 0.2534 0.6778; 0.9863 0.3503 0.6712; 0.5355 0.9876 0.6639; 0.9414 0.8409 0.6578; 0.1734 0.6754 0.6228; 0.5770 0.5234 0.6166; 0.1232 0.1669 0.6099; 0.7766 0.2684 0.6013; 0.6982 0.9057 0.5862; 0.3507 0.0106 0.5784; 0.8985 0.6585 0.5692; 0.2993 0.5026 0.5638; 0.5374 0.3338 0.5295; 0.9387 0.1767 0.5236; 0.4878 0.8273 0.5161; 0.1438 0.9322 0.5074; 0.0577 0.5638 0.4926; 0.7138 0.6687 0.4839; 0.2626 0.3194 0.4764; 0.6641 0.1622 0.4705; 0.9023 0.9935 0.4362; 0.3032 0.8376 0.4308; 0.8508 0.4854 0.4216; 0.5035 0.5904 0.4138; 0.4248 0.2276 0.3987; 0.0784 0.3292 0.3901; 0.6247 0.9729 0.3834; 0.0282 0.8207 0.3771; 0.2602 0.6552 0.3422; 0.6662 0.5085 0.3361; 0.2155 0.1459 0.3288; 0.8557 0.2427 0.3221; 0.8083 0.8879 0.3048; 0.4444 0.9886 0.3000; 0.9812 0.6113 0.2845; 0.3823 0.4812 0.2831; 0.6076 0.3077 0.2472; 0.0345 0.1835 0.2411; 0.5875 0.8059 0.2389; 0.2309 0.9066 0.2301", "Zr": "0.9078 0.3373 0.7387; 0.4432 0.3964 0.7368; 0.9098 0.7734 0.7305; 0.5024 0.8838 0.7281; 0.2593 0.9877 0.6469; 0.8271 0.0576 0.6432; 0.2913 0.4619 0.6374; 0.8515 0.5285 0.6338; 0.6218 0.6480 0.5517; 0.1856 0.7192 0.5495; 0.6524 0.1184 0.5441; 0.2153 0.1894 0.5417; 0.9860 0.3066 0.4582; 0.5488 0.3776 0.4559; 0.0160 0.7768 0.4505; 0.5800 0.8482 0.4483; 0.3501 0.9675 0.3662; 0.9106 0.0342 0.3625; 0.3746 0.4386 0.3567; 0.9422 0.5081 0.3531; 0.6996 0.6125 0.2719; 0.2920 0.7229 0.2695; 0.7586 0.0997 0.2632; 0.2941 0.1591 0.2613"}}, "run_times": ["a crystal's r²SCAN+rVV10 relaxation in VASP, with steps from PET-MAD (12 atoms): 274 s on 16 vCPUs (AMD EPYC).", "a search of the faces with the learned potential PET-MAD, 2 runs (72 atoms): 223 to 258 s each on 16 vCPUs (AMD EPYC, Intel Xeon).", "a film's r²SCAN+rVV10 relaxation in VASP, with steps from PET-MAD (72 atoms): 1,056 s on 16 vCPUs (AMD EPYC).", "relaxations with the learned potential PET-MAD (72 atoms): 42 s on 8 vCPUs (AMD EPYC).", "a film's single points in VASP, in r²SCAN+rVV10, r²SCAN, PBEsol and the LDA, with Bader's charges by critic2 (72 atoms): 1,787 s on 16 vCPUs (AMD EPYC).", "a film's one-shot HSE06 single point in VASP, after one in r²SCAN+rVV10 (72 atoms): 1,312 s on 32 vCPUs (AMD EPYC).", "a crystal's single points in VASP, in r²SCAN+rVV10, r²SCAN, PBEsol and the LDA, with Bader's charges by critic2 (12 atoms): 274 s on 8 vCPUs (AMD EPYC).", "a crystal's one-shot HSE06 single point in VASP, after one in r²SCAN+rVV10, 2 runs (12 atoms): 165 to 197 s each on 8 vCPUs (AMD EPYC, Intel Xeon).", "a crystal's single points in VASP, in r²SCAN+rVV10, r²SCAN, PBEsol and the LDA, with Bader's charges by critic2 (12 atoms): 179 s on 16 vCPUs (AMD EPYC)."]}